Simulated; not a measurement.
{"formula": "Rb2LiLuBr6", "space_group": "Fm-3m", "property": "refractive index and optical absorption", "method": {"name": "r²SCAN+rVV10 by independent particles, moved to HSE06's gap, without excitons, local fields, phonons or spin–orbit coupling", "program": "dft", "known_error": "In our tests on 54 crystals with direct gaps over 1.2 eV, it missed the refractive index measured below the gap by 3% on average, while Abbe numbers were about a quarter too high, and absorption near the edge was often only half the measured."}, "notes": ["The onsets rest on HSE06's gap, which is too narrow in such halides, and leave out excitons, which lower a real edge and so take back part of that error. In our tests on five, that gap lay from 1.5 eV under the measured edge of absorption to 0.3 above it.", "The remaining notes are on the crystal's structure and ground state.", "The gap of a halide in r²SCAN+rVV10 is typically 25 to 35% too narrow, by our tests."], "caution": "Some of these results are doubtful; see the notes after them.", "structure": {"cell": {"a": 10.766}, "sites": [["Rb", "8c", 0.25, 0.25, 0.25], ["Li", "4a", 0, 0, 0], ["Lu", "4b", 0.5, 0.5, 0.5], ["Br", "24e", 0.2483, 0, 0]], "relaxed_in": "r²SCAN+rVV10", "starting_structure": "a calculated one from the Alexandria database"}, "values": {"refractive_index_at_long_wavelengths": 1.79, "electronic_permittivity": 3.21, "refractive_index_at_589_nm": 1.83, "abbe_number": 33, "onset_of_direct_absorption_at_1_per_μm_eV": 5.73, "onset_above_band_gap_eV": 0.17, "onset_of_direct_absorption_at_10_per_μm_eV": 5.92, "direct_absorption_at_589_nm_per_μm": 0, "efficiency_of_an_ideal_solar_cell_0.5_μm_thick_by_direct_absorption_percent": 0.0}, "ground_state": {"method": "r²SCAN+rVV10", "program": "dft", "energy_above_hull_meV_per_atom": 0, "magnetic_order": "none"}, "notes_on_the_results": {"notes": ["Every transition is moved up by 0.70 eV, which makes the least direct gap 5.56 eV, as in HSE06. That is also its band gap.", "The transition across r²SCAN+rVV10's least direct gap, at Γ, is forbidden or nearly so: its Kane energy 2|p|²/m is under 0.01 eV. The first transition at that point whose mean Kane energy is 1 eV or more lies 0.30 eV higher.", "Up to 13 eV, the mean ε₂, smoothed by 0.1 eV, has peaks of 5.0 at 6.3 eV, 6.1 at 9.0 eV and 3.1 at 12.2 eV.", "Spin–orbit coupling, which is left out, narrows the least direct gap by 0.10 eV, and may move the onsets by as much."]}, "run_times": {"this_property": ["HSE06 single point with band energies (10 atoms, 16 k-points, bands at 2 k-points): 5 s on 16 vCPUs (AMD EPYC).", "r²SCAN+rVV10 single point with independent-particle optics (10 atoms, 4×4×4 k-mesh, 104 bands, k·p interpolation between the k-points): 53 s on 4 vCPUs (Intel Xeon).", "r²SCAN+rVV10 single point with independent-particle optics (10 atoms, 4×4×4 k-mesh, 1 k-point for the optics, 35 empty bands): 19 s on 4 vCPUs (Intel Xeon).", "Together these used 6.1 vCPU-minutes."]}}